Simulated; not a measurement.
{"formula": "Zr3Pd12Al", "space_group": "P4/mmm", "property": "relaxed structure and formation energy", "method": {"name": "r²SCAN", "program": "dft", "known_error": "On alloys and other crystals with few anions or none in our tests, it missed measured formation enthalpies by 0.05 eV per atom and volumes by 1.5% on average. Its competing phases and elements may have used any of our builds. Put on one zero, their energies agreed within 0.13 meV per atom in nine of ten, but about one magnetic run in fifty ended in another state."}, "notes": ["A learned potential took the relaxation's first steps, and DFT finished it. No distortion of lower symmetry was looked for, except any that an order of spins or orbitals brings, so the crystal may be unstable against one.", "The hull is built from a list of measured and predicted phases of these elements, in the same method. Most of those were relaxed by a learned potential and then loosely by DFT, which in a few left the potential's cell as it was.", "In our tests the cohesive energies of 22 transition metals missed by 0.4 eV per atom on average, and a compound carries its elements' errors in proportion.", "The states at the Fermi level are averaged over about 0.1 eV.", "A label such as Zr1 counts that element's sites, in the structure's order.", "The formation energy is relative to ω-Zr (lower in r²SCAN than its usual form), fcc Pd (ferromagnetic in r²SCAN, unlike the real metal; the moments lower that metal by about 10 meV per Pd atom) and fcc Al.", "Our list of phases has no other structure of this formula, so none was compared."], "structure": {"cell": {"a": 3.978, "c": 15.786}, "sites": [["Zr", "1a", 0, 0, 0], ["Zr", "2g", 0, 0, 0.2576], ["Pd", "1c", 0.5, 0.5, 0], ["Pd", "1d", 0.5, 0.5, 0.5], ["Pd", "2h", 0.5, 0.5, 0.2529], ["Pd", "4i", 0, 0.5, 0.1264], ["Pd", "4i", 0, 0.5, 0.3802], ["Al", "1b", 0, 0, 0.5]], "relaxed_in": "r²SCAN", "before_relaxation": {"source": "a calculated one from the Alexandria database", "space_group": "P4/mmm", "cell": {"a": 4.011, "c": 15.964}, "sites": [["Zr", "1a", 0, 0, 0], ["Zr", "2g", 0, 0, 0.2574], ["Pd", "1c", 0.5, 0.5, 0], ["Pd", "1d", 0.5, 0.5, 0.5], ["Pd", "2h", 0.5, 0.5, 0.2526], ["Pd", "4i", 0, 0.5, 0.1263], ["Pd", "4i", 0, 0.5, 0.3801], ["Al", "1b", 0, 0, 0.5]]}}, "values": {"formation_energy_eV_per_atom": -0.805, "energy_above_hull_meV_per_atom": 0, "cohesive_energy_eV_per_atom": 5.17, "band_gap_eV": 0.0, "states_at_fermi_level_per_eV_per_atom": 0.12, "unenhanced_sommerfeld_coefficient_mJ_per_K2_per_mol_of_atoms": 0.28, "density_g_per_cm3": 10.49, "volume_Å3_per_atom": 15.61, "magnetic_order": "none", "dimensions_of_bonding": 3, "is_polar": false, "nearest_neighbours_Å": {"Pd–Al": 2.74, "Pd–Pd": 2.74, "Zr–Pd": 2.78}, "neighbours": {"Zr1 and Zr2": "12 Pd at 2.78 to 2.87 Å [cuboctahedron]", "Pd1 and Pd3": "4 Zr at 2.81 Å and 8 Pd at 2.82 to 2.83 Å [cuboctahedron]", "Pd2": "8 Pd at 2.74 Å and 4 Al at 2.81 Å [cuboctahedron]", "Pd4": "8 Pd (4 at 2.81 and 4 at 2.82 Å) and 4 Zr (2 at 2.82 and 2 at 2.87 Å) [cuboctahedron]", "Pd5": "8 Pd (2 at 2.74, 4 at 2.81 and 2 at 2.83 Å), 2 Al at 2.74 Å and 2 Zr at 2.78 Å [cuboctahedron]", "Al": "12 Pd (8 at 2.74 and 4 at 2.81 Å) [cuboctahedron]"}, "shortest_distances_of_other_pairs_Å": {"Zr–Al": 3.83, "Zr–Zr": 3.98, "Al–Al": 3.98}, "lowest_mixture_of_other_formulas": [{"formula": "Zr2Pd9Al", "space_group": "P4/mmm", "share_of_atoms": 0.75, "formation_energy_eV_per_atom": -0.788, "structure_is_from": "Alexandria"}, {"formula": "ZrPd3", "space_group": "P6_3/mmc", "share_of_atoms": 0.25, "formation_energy_eV_per_atom": -0.847, "structure_is_from": "the Materials Project"}], "energy_above_that_mixture_meV_per_atom": -2}, "notes_on_the_results": {"notes": ["The relaxed crystal is itself among the listed phases, one from Alexandria.", "No lower state came from starting with parallel spins."]}, "run_times": {"relaxation_and_ground_state": ["The learned potential PET-MAD, first guess at the structure, which DFT may not use (16 atoms): 11 s on 4 vCPUs (Intel Xeon).", "r²SCAN single point, 2 runs (16 atoms): 17 s (32 k-points, spin-polarised) and 17 s (243 k-points, light settings) on 4 vCPUs (AMD EPYC).", "r²SCAN single point, 3 runs (16 atoms): from 10 s (243 k-points, spin-polarised, light settings) to 23 s (864 k-points) on 16 vCPUs (AMD EPYC), summing to 44 s.", "r²SCAN relaxation (16 atoms, 196 k-points, 5 steps): 11 s on 16 vCPUs (AMD EPYC).", "r²SCAN single point with band energies (16 atoms, 196 k-points, bands at 111 k-points): 14 s on 16 vCPUs (AMD EPYC).", "Together these used 21 vCPU-minutes."]}}